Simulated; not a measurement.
{"formula": "Tl2O3", "space_group": "R-3c", "property": "band gap", "method": {"name": "HSE06, without phonons or spin–orbit coupling, but for the values that name the coupling", "program": "dft", "known_error": "In our tests HSE06 closed several narrow gaps, of up to 0.3 eV, and an optical one of 0.75 eV. A zero can also be false where the real crystal has a lower symmetry."}, "notes": ["The calculation keeps the crystal's symmetry, so it could miss a gap that needs orbitals or charges to order, or atoms to pair."], "caution": "The crystal's structure or ground state is in some doubt; see the notes after the results.", "values": {"band_gap_eV": 0.0, "band_gap_with_spin_orbit_eV": 0.0}, "measured": ["Measured on Tl2O3 (Ia-3): band gap 1.4 eV (degenerate n-type).", "Measured on Tl2O3 (avicennite, Ia-3): band gap 1.6 eV.", "Measured on Tl2O3 (Ia-3): band gap 1.4 eV."], "structure": {"cell": {"a": 5.782, "c": 14.912}, "sites": [["Tl", "12c", 0, 0, 0.1384], ["O", "18e", 0.2927, 0, 0.25]], "relaxed_in": "r²SCAN", "starting_structure": "a calculated one from the Materials Cloud three-dimensional crystals database, as copied in the data set Massive Atomic Diversity"}, "ground_state": {"method": "r²SCAN", "program": "dft", "energy_above_hull_meV_per_atom": 23, "band_gap_eV": 0.0, "band_gap_with_spin_orbit_eV": 0.0, "magnetic_order": "none"}, "notes_on_the_results": {"notes": ["The bands touch, cross or nearly do, so any gap is under 0.05 eV.", "The band edges aren't followed once the gap has closed, so how far the bands overlap or have crossed is unknown.", "When HSE06 is made self-consistent with spin–orbit coupling, any gap is still under 0.05 eV.", "The remaining notes are on the crystal's structure and ground state.", "The crystal lies 23 meV per atom above another structure of this formula, a measured one (COD 1535188) in space group Ia-3.", "The ground state's bands, in r²SCAN, touch or overlap only slightly, and that functional can close a real gap.", "Spin–orbit coupling takes the ground state's density of states at the Fermi level from 0.04 to 0.00 per eV per atom."]}, "run_times": {"this_property": ["HSE06 single point with band energies (10 atoms, 5×5×5 k-mesh, bands at 8 k-points): 50 s on 16 vCPUs (AMD EPYC).", "HSE06+SOC single point with band energies, 2 runs (10 atoms, 5×5×5 k-mesh): 2.9 min (bands at 3 k-points) and 3.0 min (bands at 2 k-points) on 16 vCPUs (AMD EPYC).", "Together these used 1.8 vCPU-hours."]}}